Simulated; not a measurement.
{"formula": "Ge3Sb4O12", "space_group": "I-43d", "property": "vacancy", "of": {"defect": "Ge vacancy", "charge": 0}, "method": {"name": "r²SCAN supercell, relaxed in a fixed cell", "program": "dft", "known_error": "In 25 pure metals the vacancy's energy was 0.3 eV from the measured one on average and up to 1.1 eV off, and five vacancies other than O's in compounds with a gap were 0.2 to 1.1 eV too low; no alloy or metallic compound was checked, and of magnetic compounds only two oxides, whose O vacancies were 0.3 and 0.9 eV too high."}, "notes": ["Only the neutral defect was calculated, though in a crystal with a gap a charged one may cost less.", "The values leave out spin–orbit coupling.", "The remaining notes are on the crystal's structure and ground state.", "The gap in r²SCAN is typically 20 to 30% too narrow, by our tests."], "caution": "Some of these results are doubtful; see the notes after them.", "values": {"formation_energy_with_its_atom_put_in_its_element_eV": null, "element_as": null, "change_of_net_moment_muB": null}, "structure": {"cell": {"a": 10.553}, "sites": [["Ge", "12a", 0.375, 0, 0.25], ["Sb", "16c", 0.0979, 0.0979, 0.0979], ["O", "48e", 0.0337, 0.1189, 0.6786]], "relaxed_in": "r²SCAN", "starting_structure": "a calculated one from the Materials Project"}, "ground_state": {"method": "r²SCAN", "program": "dft", "energy_above_hull_meV_per_atom": 8, "magnetic_order": "none"}, "notes_on_the_results": {"notes": ["Those differ slightly, which adds to the error of any difference between the runs, and can by itself fail a check.", "Its energy isn't settled. Of the 35 atoms over 5.1 Å away, it moves 4 by more than the 0.5 Å that is allowed. The largest such move is O's 1.18 Å, so the supercell may be too small for it, or the crystal unstable. In a supercell of 76 atoms that repeats every 10.6 Å, the calculation gave 6.72 eV for the vacancy, against Ge (space group Fd-3m). A lone vacancy's energy in this crystal may be very different, so nothing here counts as a value. A learned potential (PET-OMat) gave DFT its first guess. Two further starting structures for DFT had a new bond between two of the vacancy's anions. Those gave no clearly lower form."]}, "run_times": {"this_property": ["The learned potential PET-OMat, relaxations of a supercell with a vacancy (75 atoms, 1 defect position): 99 s on 16 vCPUs (AMD EPYC).", "r²SCAN relaxation in a fixed cell, 6 runs (4 k-points): from 31 s (75 atoms, 9 steps) to 68 s (75 atoms, 15 steps) on 16 vCPUs (AMD EPYC), summing to 5.0 min.", "r²SCAN single point, 9 runs (75 atoms): from 19 s (4 k-points, spin-polarised) to 63 s (3×3×3 k-mesh) on 16 vCPUs (AMD EPYC), summing to 4.3 min.", "r²SCAN single point, 3 runs: from 11 s (38 atoms, 2×2×2 k-mesh) to 30 s (75 atoms, 4 k-points) on 4 vCPUs (AMD EPYC), summing to 66 s.", "r²SCAN single point, 2 runs (75 atoms, 4 k-points, spin-polarised): 2.5 to 2.7 min each on 16 vCPUs (AMD EPYC).", "Together these used 4.4 vCPU-hours.", "Its runs, timed or not, include those on the perfect crystal, but not any shared ones behind its element's energy."]}}